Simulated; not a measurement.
{"material": "amorphous Al₀.₆Y₀.₄O₁.₂₉N₀.₁₄ on GaN", "family": "amorphous insulators on GaN and silicon carbide", "design": {"channel": "GaN", "host": "Al", "guest": "Y", "share": 0.4, "nitrogen": 0.1}, "what": "one periodic stack of amorphous Al₀.₆Y₀.₄O₁.₂₉N₀.₁₄ and GaN(0001), with two interfaces", "formula": "Al30Ga120Y20H18N128O72", "method": "Quenched from the melt with the learned potential PET-MAD, and partly relaxed in r²SCAN with the channel's inner planes held. The barriers use this stack's line-up, HSE06 edges for the channel, and dielectric-dependent PBE0 edges for the vibrating glass. The channel is two mirrored halves, whose backs are capped with hydrogen and face each other across a gap.", "check_against_measurements": {"summary": "Barriers for holes were compared with 18 photoemission values from three groups, mostly of simple oxides on GaN. A change of insulator within one group's values was 0.63 eV off, against 1.03 eV for predicting no change, but among the metal oxides alone it was hardly better than predicting no change. Barriers for electrons failed the same check (1.6 eV off, no better than no change), and oxynitrides, the interface's own dipole and the other properties are unchecked.", "properties": {"barrier for holes": {"bar": "missed, with an error in a change of 0.63 eV, where 0.5 was allowed and predicting no change gives 1.03", "least_change_taken_as_resolved": "0.65 eV"}}, "failed": {"barrier for electrons": "an error in a change of 1.63 eV, against a bar of 0.50 and 1.60 for predicting no change"}}, "known_limit": "Against 12 measured cases on GaN and SiC, ten of this method's conduction edges were within about 0.8 eV, as often high as low. MgO's was about 3 eV too low, and that of an oxide of Al and Ti 1.5 eV too high. So a change in the barrier for electrons between insulators was no better than predicting none.", "caveats": ["By our own rule, a cell is partly crystallised if its cations' strongest Bragg peak is over half a perfect crystal's. Glassy ones have 0.15 to 0.4 of it, and some lie between.", "The hybrid's gaps of these glasses can miss those of real films by about 2 eV either way. Silica's is 9.9 eV against a measured 8.9 (Afanas'ev and Stesmans, 2000), and MgO's barriers on GaN are 2.3 eV for holes and 0.1 for electrons, against a measured 1.2 and 2.8 (Supardan and colleagues, 2019)."], "against_photoemission": "This very pair wasn't compared. In the check's Al₂O₃ on GaN, the insulator's conduction edge over the channel's valence edge is 0.13 eV above the median of 3 series of measurements (whose values span 0.8 eV), and the barrier for holes is within 0.1 eV of the median of 2 series of measurements (whose values span 0.8 eV). In the check's Al₀.₆₄Ti₀.₃₆O₁.₆₈ on GaN, the insulator's conduction edge over the channel's valence edge is 1.55 eV above one group's measured value, and the barrier for holes is 0.66 eV above one group's measured value. Nitrogen moves the valence edge, and this design may miss by another amount.", "quench_ps": 13.8, "partly_crystallised": false, "strongest_bragg_peak_of_the_cations": 0.218, "barriers_ev": {"electrons": 2.061, "holes": 0.502}, "r2scan_gap_at_one_k_point_ev": 1.512, "largest_force_left_ev_angstrom": 0.107, "structure_from_learned_potential": {"lattice_angstrom": [[9.567, 5.524, 0.0], [-9.567, 5.524, 0.0], [0.0, 0.0, 46.248]], "sites_fractional": [["Ga", 0.0073, 0.5043, 0.6064], ["Ga", 0.1668, 0.8308, 0.6062], ["Ga", 0.0004, 0.0044, 0.6071], ["Ga", 0.1723, 0.334, 0.6063], ["Ga", 0.3394, 0.672, 0.6079], ["Ga", 0.3331, 0.1663, 0.6044], ["Ga", 0.5051, 0.4985, 0.6082], ["Ga", 0.6702, 0.8445, 0.6082], ["Ga", 0.5025, 0.0006, 0.6072], ["Ga", 0.6728, 0.3326, 0.6044], ["Ga", 0.8407, 0.669, 0.606], ["Ga", 0.8371, 0.1719, 0.6055], ["N", 0.1736, 0.6684, 0.5922], ["N", 0.3355, 0.9989, 0.5933], ["N", 0.1673, 0.1664, 0.5918], ["N", 0.3408, 0.5039, 0.5941], ["N", 0.5037, 0.8367, 0.593], ["N", 0.5044, 0.3352, 0.5925], ["N", 0.6694, 0.6716, 0.5958], ["N", 0.835, 0.0032, 0.5925], ["N", 0.6671, 0.1643, 0.5917], ["N", 0.8375, 0.5011, 0.5923], ["N", 0.0034, 0.8388, 0.5928], ["N", 0.0064, 0.3369, 0.5929], ["Ga", 0.1679, 0.6668, 0.5504], ["Ga", 0.3338, 0.9993, 0.5506], ["Ga", 0.166, 0.1663, 0.5501], ["Ga", 0.3345, 0.5009, 0.5512], ["Ga", 0.5005, 0.8337, 0.5508], ["Ga", 0.5005, 0.3341, 0.5502], ["Ga", 0.6667, 0.6676, 0.5515], ["Ga", 0.8334, 0.0, 0.5505], ["Ga", 0.6663, 0.1656, 0.5499], ["Ga", 0.8342, 0.5002, 0.5501], ["Ga", 0.0009, 0.8348, 0.5506], ["Ga", 0.001, 0.334, 0.5505], ["N", 0.0, 0.5, 0.5367], ["N", 0.1667, 0.8333, 0.5367], ["N", 0.0, 0.0, 0.5367], ["N", 0.1667, 0.3333, 0.5367], ["N", 0.3333, 0.6667, 0.5367], ["N", 0.3333, 0.1667, 0.5367], ["N", 0.5, 0.5, 0.5367], ["N", 0.6667, 0.8333, 0.5367], ["N", 0.5, 0.0, 0.5367], ["N", 0.6667, 0.3333, 0.5367], ["N", 0.8333, 0.6667, 0.5367], ["N", 0.8333, 0.1667, 0.5367], ["Ga", 0.0, 0.5, 0.4944], ["Ga", 0.1667, 0.8333, 0.4944], ["Ga", 0.0, 0.0, 0.4944], ["Ga", 0.1667, 0.3333, 0.4944], ["Ga", 0.3333, 0.6667, 0.4944], ["Ga", 0.3333, 0.1667, 0.4944], ["Ga", 0.5, 0.5, 0.4944], ["Ga", 0.6667, 0.8333, 0.4944], ["Ga", 0.5, 0.0, 0.4944], ["Ga", 0.6667, 0.3333, 0.4944], ["Ga", 0.8333, 0.6667, 0.4944], ["Ga", 0.8333, 0.1667, 0.4944], ["N", 0.1667, 0.6667, 0.4805], ["N", 0.3333, 1.0, 0.4805], ["N", 0.1667, 0.1667, 0.4805], ["N", 0.3333, 0.5, 0.4805], ["N", 0.5, 0.8333, 0.4805], ["N", 0.5, 0.3333, 0.4805], ["N", 0.6667, 0.6667, 0.4805], ["N", 0.8333, 1.0, 0.4805], ["N", 0.6667, 0.1667, 0.4805], ["N", 0.8333, 0.5, 0.4805], ["N", 0.0, 0.8333, 0.4805], ["N", 1.0, 0.3333, 0.4805], ["Ga", 0.1667, 0.6667, 0.4382], ["Ga", 0.3333, 1.0, 0.4382], ["Ga", 0.1667, 0.1667, 0.4382], ["Ga", 0.3333, 0.5, 0.4382], ["Ga", 0.5, 0.8333, 0.4382], ["Ga", 0.5, 0.3333, 0.4382], ["Ga", 0.6667, 0.6667, 0.4382], ["Ga", 0.8333, 1.0, 0.4382], ["Ga", 0.6667, 0.1667, 0.4382], ["Ga", 0.8333, 0.5, 0.4382], ["Ga", 0.0, 0.8333, 0.4382], ["Ga", 1.0, 0.3333, 0.4382], ["N", 0.0, 0.5, 0.4244], ["N", 0.1667, 0.8333, 0.4244], ["N", 0.0, 0.0, 0.4244], ["N", 0.1667, 0.3333, 0.4244], ["N", 0.3333, 0.6667, 0.4244], ["N", 0.3333, 0.1667, 0.4244], ["N", 0.5, 0.5, 0.4244], ["N", 0.6667, 0.8333, 0.4244], ["N", 0.5, 0.0, 0.4244], ["N", 0.6667, 0.3333, 0.4244], ["N", 0.8333, 0.6667, 0.4244], ["N", 0.8333, 0.1667, 0.4244], ["Ga", 0.0, 0.5, 0.382], ["Ga", 0.1667, 0.8333, 0.382], ["Ga", 0.0, 0.0, 0.382], ["Ga", 0.1667, 0.3333, 0.382], ["Ga", 0.3333, 0.6667, 0.382], ["Ga", 0.3333, 0.1667, 0.382], ["Ga", 0.5, 0.5, 0.382], ["Ga", 0.6667, 0.8333, 0.382], ["Ga", 0.5, 0.0, 0.382], ["Ga", 0.6667, 0.3333, 0.382], ["Ga", 0.8333, 0.6667, 0.382], ["Ga", 0.8333, 0.1667, 0.382], ["N", 0.1667, 0.6667, 0.3682], ["N", 0.3333, 1.0, 0.3682], ["N", 0.1667, 0.1667, 0.3682], ["N", 0.3333, 0.5, 0.3682], ["N", 0.5, 0.8333, 0.3682], ["N", 0.5, 0.3333, 0.3682], ["N", 0.6667, 0.6667, 0.3682], ["N", 0.8333, 1.0, 0.3682], ["N", 0.6667, 0.1667, 0.3682], ["N", 0.8333, 0.5, 0.3682], ["N", 0.0, 0.8333, 0.3682], ["N", 1.0, 0.3333, 0.3682], ["H", 0.3333, 1.0, 0.3461], ["H", 0.1667, 0.1667, 0.3461], ["H", 0.3333, 0.5, 0.3461], ["H", 0.5, 0.8333, 0.3461], ["H", 0.6667, 0.6667, 0.3461], ["H", 0.6667, 0.1667, 0.3461], ["H", 0.8333, 0.5, 0.3461], ["H", 0.0, 0.8333, 0.3461], ["H", 1.0, 0.3333, 0.3461], ["Ga", 0.0044, 0.4992, 0.0005], ["Ga", 0.1621, 0.8291, 0.9984], ["Ga", 0.9941, 0.9969, 0.004], ["Ga", 0.17, 0.3355, 0.9992], ["Ga", 0.3311, 0.6643, 0.0029], ["Ga", 0.3257, 0.1599, 0.9989], ["Ga", 0.4979, 0.4985, 0.9994], ["Ga", 0.6656, 0.8315, 0.0003], ["Ga", 0.4951, 0.0048, 0.9984], ["Ga", 0.6635, 0.3303, 0.9973], ["Ga", 0.8321, 0.6664, 0.0025], ["Ga", 0.8324, 0.1655, 0.9996], ["N", 0.1646, 0.6657, 0.0152], ["N", 0.3283, 0.9966, 0.0132], ["N", 0.1644, 0.1658, 0.0144], ["N", 0.3342, 0.4984, 0.0144], ["N", 0.4993, 0.8381, 0.0127], ["N", 0.4964, 0.3289, 0.0118], ["N", 0.663, 0.6633, 0.0147], ["N", 0.8281, 0.9988, 0.0153], ["N", 0.6643, 0.1662, 0.0127], ["N", 0.8318, 0.4957, 0.0123], ["N", 0.9989, 0.8321, 0.0149], ["N", 0.0008, 0.3307, 0.0134], ["Ga", 0.1661, 0.6669, 0.0567], ["Ga", 0.3326, 0.9993, 0.0557], ["Ga", 0.1674, 0.1674, 0.0563], ["Ga", 0.3335, 0.4992, 0.0565], ["Ga", 0.5005, 0.835, 0.0558], ["Ga", 0.4997, 0.3326, 0.0552], ["Ga", 0.6657, 0.6662, 0.0565], ["Ga", 0.8323, 0.0001, 0.0569], ["Ga", 0.6662, 0.1665, 0.0555], ["Ga", 0.833, 0.4985, 0.0556], ["Ga", 0.0008, 0.8331, 0.0568], ["Ga", 0.0005, 0.3327, 0.0559], ["N", 0.0, 0.5, 0.07], ["N", 0.1667, 0.8333, 0.07], ["N", 0.0, 0.0, 0.07], ["N", 0.1667, 0.3333, 0.07], ["N", 0.3333, 0.6667, 0.07], ["N", 0.3333, 0.1667, 0.07], ["N", 0.5, 0.5, 0.07], ["N", 0.6667, 0.8333, 0.07], ["N", 0.5, 0.0, 0.07], ["N", 0.6667, 0.3333, 0.07], ["N", 0.8333, 0.6667, 0.07], ["N", 0.8333, 0.1667, 0.07], ["Ga", 0.0, 0.5, 0.1123], ["Ga", 0.1667, 0.8333, 0.1123], ["Ga", 0.0, 0.0, 0.1123], ["Ga", 0.1667, 0.3333, 0.1123], ["Ga", 0.3333, 0.6667, 0.1123], ["Ga", 0.3333, 0.1667, 0.1123], ["Ga", 0.5, 0.5, 0.1123], ["Ga", 0.6667, 0.8333, 0.1123], ["Ga", 0.5, 0.0, 0.1123], ["Ga", 0.6667, 0.3333, 0.1123], ["Ga", 0.8333, 0.6667, 0.1123], ["Ga", 0.8333, 0.1667, 0.1123], ["N", 0.1667, 0.6667, 0.1262], ["N", 0.3333, 1.0, 0.1262], ["N", 0.1667, 0.1667, 0.1262], ["N", 0.3333, 0.5, 0.1262], ["N", 0.5, 0.8333, 0.1262], ["N", 0.5, 0.3333, 0.1262], ["N", 0.6667, 0.6667, 0.1262], ["N", 0.8333, 1.0, 0.1262], ["N", 0.6667, 0.1667, 0.1262], ["N", 0.8333, 0.5, 0.1262], ["N", 0.0, 0.8333, 0.1262], ["N", 1.0, 0.3333, 0.1262], ["Ga", 0.1667, 0.6667, 0.1685], ["Ga", 0.3333, 1.0, 0.1685], ["Ga", 0.1667, 0.1667, 0.1685], ["Ga", 0.3333, 0.5, 0.1685], ["Ga", 0.5, 0.8333, 0.1685], ["Ga", 0.5, 0.3333, 0.1685], ["Ga", 0.6667, 0.6667, 0.1685], ["Ga", 0.8333, 1.0, 0.1685], ["Ga", 0.6667, 0.1667, 0.1685], ["Ga", 0.8333, 0.5, 0.1685], ["Ga", 0.0, 0.8333, 0.1685], ["Ga", 1.0, 0.3333, 0.1685], ["N", 0.0, 0.5, 0.1823], ["N", 0.1667, 0.8333, 0.1823], ["N", 0.0, 0.0, 0.1823], ["N", 0.1667, 0.3333, 0.1823], ["N", 0.3333, 0.6667, 0.1823], ["N", 0.3333, 0.1667, 0.1823], ["N", 0.5, 0.5, 0.1823], ["N", 0.6667, 0.8333, 0.1823], ["N", 0.5, 0.0, 0.1823], ["N", 0.6667, 0.3333, 0.1823], ["N", 0.8333, 0.6667, 0.1823], ["N", 0.8333, 0.1667, 0.1823], ["Ga", 0.0, 0.5, 0.2246], ["Ga", 0.1667, 0.8333, 0.2246], ["Ga", 0.0, 0.0, 0.2246], ["Ga", 0.1667, 0.3333, 0.2246], ["Ga", 0.3333, 0.6667, 0.2246], ["Ga", 0.3333, 0.1667, 0.2246], ["Ga", 0.5, 0.5, 0.2246], ["Ga", 0.6667, 0.8333, 0.2246], ["Ga", 0.5, 0.0, 0.2246], ["Ga", 0.6667, 0.3333, 0.2246], ["Ga", 0.8333, 0.6667, 0.2246], ["Ga", 0.8333, 0.1667, 0.2246], ["N", 0.1667, 0.6667, 0.2385], ["N", 0.3333, 1.0, 0.2385], ["N", 0.1667, 0.1667, 0.2385], ["N", 0.3333, 0.5, 0.2385], ["N", 0.5, 0.8333, 0.2385], ["N", 0.5, 0.3333, 0.2385], ["N", 0.6667, 0.6667, 0.2385], ["N", 0.8333, 1.0, 0.2385], ["N", 0.6667, 0.1667, 0.2385], ["N", 0.8333, 0.5, 0.2385], ["N", 0.0, 0.8333, 0.2385], ["N", 1.0, 0.3333, 0.2385], ["H", 0.3333, 1.0, 0.2605], ["H", 0.1667, 0.1667, 0.2605], ["H", 0.3333, 0.5, 0.2605], ["H", 0.5, 0.8333, 0.2605], ["H", 0.6667, 0.6667, 0.2605], ["H", 0.6667, 0.1667, 0.2605], ["H", 0.8333, 0.5, 0.2605], ["H", 0.0, 0.8333, 0.2605], ["H", 1.0, 0.3333, 0.2605], ["O", 0.2291, 0.0551, 0.7502], ["Y", 0.4033, 0.1558, 0.8533], ["O", 0.5434, 0.6895, 0.8469], ["N", 0.3167, 0.5036, 0.8062], ["Al", 0.673, 0.669, 0.9467], ["O", 0.2016, 0.2131, 0.7952], ["O", 0.7597, 0.4016, 0.7771], ["O", 0.9035, 0.5297, 0.693], ["O", 0.1989, 0.3313, 0.6455], ["O", 0.5527, 0.1362, 0.7472], ["O", 0.2353, 0.7386, 0.8174], ["Al", 0.739, 0.2535, 0.875], ["O", 0.2006, 0.322, 0.9599], ["Y", 0.8631, 0.3615, 0.9319], ["Al", 0.3473, 0.4697, 0.7674], ["O", 0.272, 0.7421, 0.9142], ["Y", 0.2456, 0.6614, 0.7348], ["Al", 0.6345, 0.1504, 0.6666], ["O", 0.2884, 0.1358, 0.9589], ["O", 0.37, 0.8535, 0.7644], ["O", 0.4756, 0.3622, 0.8288], ["Al", 0.939, 0.5364, 0.7788], ["Al", 0.844, 0.0469, 0.6673], ["Y", 0.2924, 0.9592, 0.6767], ["O", 0.3224, 0.6588, 0.9633], ["O", 0.66, 0.1355, 0.9093], ["Y", 0.0357, 0.9668, 0.7224], ["N", 0.5623, 0.8315, 0.8972], ["Y", 0.0588, 0.8011, 0.8426], ["O", 0.6499, 0.2972, 0.6442], ["O", 0.1623, 0.5208, 0.8546], ["O", 0.154, 0.8082, 0.6455], ["O", 0.3245, 0.0334, 0.8087], ["N", 0.1402, 0.7952, 0.9586], ["Y", 0.4885, 0.8336, 0.9403], ["Al", 0.177, 0.6572, 0.9468], ["O", 0.6619, 0.3125, 0.9567], ["O", 0.8265, 0.6818, 0.9623], ["O", 0.6833, 0.8819, 0.6494], ["Y", 0.343, 0.5046, 0.6746], ["O", 0.8282, 0.9327, 0.6998], ["Al", 0.5012, 0.3016, 0.6585], ["O", 0.8549, 0.2556, 0.7389], ["N", 0.6774, 0.8309, 0.9594], ["O", 0.9057, 0.7805, 0.7491], ["O", 0.0338, 0.4689, 0.7961], ["Y", 0.3802, 0.3631, 0.9253], ["O", 0.5231, 0.9377, 0.8157], ["O", 0.7336, 0.0822, 0.8587], ["O", 0.8221, 0.1797, 0.6451], ["Al", 0.1397, 0.1484, 0.9502], ["O", 0.0138, 0.2007, 0.6881], ["O", 0.1585, 0.4768, 0.7009], ["Y", 0.0017, 0.2547, 0.7838], ["Al", 0.0053, 0.0034, 0.898], ["O", 0.7668, 0.1622, 0.7927], ["Al", 0.5013, 0.9572, 0.7376], ["N", 0.4, 0.8602, 0.7039], ["Y", 0.0976, 0.3194, 0.8734], ["O", 0.4369, 0.6465, 0.7546], ["O", 0.9094, 0.6475, 0.8026], ["O", 0.0353, 0.4971, 0.9605], ["O", 0.5205, 0.5166, 0.9589], ["Y", 0.721, 0.7103, 0.6719], ["O", 0.3126, 0.4633, 0.8961], ["N", 0.8468, 0.9986, 0.9078], ["O", 0.9836, 0.0139, 0.9635], ["Al", 0.7914, 0.5564, 0.8947], ["O", 0.0214, 0.6144, 0.7463], ["O", 0.7106, 0.3773, 0.8957], ["Y", 0.9472, 0.3707, 0.6806], ["Al", 0.9754, 0.7383, 0.9404], ["Y", 0.5206, 0.7352, 0.8037], ["Al", 0.3135, 0.3443, 0.8208], ["Al", 0.36, 0.8981, 0.8006], ["O", 0.9912, 0.0414, 0.6464], ["O", 0.4764, 0.0184, 0.9556], ["O", 0.9319, 0.5931, 0.918], ["O", 0.5308, 0.6984, 0.6921], ["O", 0.3767, 0.6894, 0.6473], ["O", 0.6609, 0.9487, 0.7421], ["Y", 0.7207, 0.7788, 0.8742], ["Al", 0.185, 0.556, 0.8176], ["O", 0.5218, 0.4728, 0.6505], ["O", 0.1792, 0.4031, 0.7523], ["O", 0.6889, 0.6274, 0.91], ["O", 0.9144, 0.3193, 0.8892], ["O", 0.0, 0.2031, 0.8305], ["Y", 0.656, 0.7388, 0.7379], ["Al", 0.8166, 0.0843, 0.7247], ["O", 0.0266, 0.8731, 0.9148], ["O", 0.7385, 0.6257, 0.7114], ["O", 0.4294, 0.1789, 0.9088], ["O", 0.8251, 0.6346, 0.8599], ["Al", 0.8287, 0.9991, 0.9469], ["O", 0.1891, 0.0715, 0.6896], ["Al", 0.6697, 0.1047, 0.8251], ["O", 0.861, 0.6736, 0.6454], ["Al", 0.058, 0.0819, 0.8321], ["O", 0.0442, 0.7872, 0.6971], ["O", 0.1481, 0.1618, 0.9118], ["O", 0.5038, 0.9914, 0.6492], ["Al", 0.9135, 0.6502, 0.7209], ["O", 0.3362, 0.174, 0.6443], ["O", 0.8315, 0.1544, 0.9595], ["Al", 0.5542, 0.1747, 0.9327], ["Al", 0.6998, 0.0113, 0.8934], ["Y", 0.365, 0.6643, 0.8771], ["O", 0.5083, 0.1969, 0.6877], ["Y", 0.6916, 0.4487, 0.821], ["Al", 0.1283, 0.3053, 0.7196], ["O", 0.7332, 0.1092, 0.6917], ["O", 0.9759, 0.9525, 0.8611], ["O", 0.7113, 0.7483, 0.7875], ["O", 0.0142, 0.5232, 0.6455], ["Al", 0.7214, 0.2361, 0.7629], ["Al", 0.999, 0.6649, 0.6646], ["Al", 0.8887, 0.787, 0.7869], ["Y", 0.412, 0.2327, 0.7312], ["N", 0.0333, 0.9371, 0.8062], ["Al", 0.1482, 0.1753, 0.6667], ["O", 0.288, 0.3236, 0.7036], ["Al", 0.4947, 0.8254, 0.6723], ["Al", 0.2015, 0.0557, 0.7873], ["N", 0.6413, 0.2441, 0.8413], ["Y", 0.2561, 0.9482, 0.9177], ["O", 0.994, 0.1321, 0.7411], ["O", 0.2405, 0.9434, 0.8698], ["O", 0.2245, 0.2148, 0.8504], ["O", 0.451, 0.3973, 0.7592]]}, "structure_after_r2scan": {"lattice_angstrom": [[9.567, 5.524, 0.0], [-9.567, 5.524, 0.0], [0.0, 0.0, 46.248]], "sites_fractional": [["Ga", 0.0066, 0.5045, 0.6067], ["Ga", 0.1664, 0.8311, 0.6065], ["Ga", 0.9999, 0.005, 0.6073], ["Ga", 0.1716, 0.3342, 0.6065], ["Ga", 0.339, 0.6723, 0.6079], ["Ga", 0.3326, 0.1667, 0.6047], ["Ga", 0.5043, 0.4985, 0.6084], ["Ga", 0.6696, 0.8449, 0.6084], ["Ga", 0.5019, 0.0007, 0.6074], ["Ga", 0.6723, 0.3327, 0.6046], ["Ga", 0.8401, 0.6693, 0.6063], ["Ga", 0.8364, 0.172, 0.6057], ["N", 0.173, 0.6686, 0.5923], ["N", 0.3351, 0.9993, 0.5934], ["N", 0.167, 0.1668, 0.5919], ["N", 0.3402, 0.5039, 0.5941], ["N", 0.5034, 0.8373, 0.593], ["N", 0.5041, 0.3355, 0.5926], ["N", 0.669, 0.6718, 0.5958], ["N", 0.8346, 0.0036, 0.5925], ["N", 0.6666, 0.1645, 0.5918], ["N", 0.8369, 0.5013, 0.5924], ["N", 0.003, 0.8393, 0.5929], ["N", 0.0057, 0.3371, 0.593], ["Ga", 0.1679, 0.6668, 0.5506], ["Ga", 0.3338, 0.9993, 0.5508], ["Ga", 0.1659, 0.1664, 0.5503], ["Ga", 0.3345, 0.5009, 0.5513], ["Ga", 0.5005, 0.8339, 0.5509], ["Ga", 0.5006, 0.3342, 0.5504], ["Ga", 0.6666, 0.6676, 0.5517], ["Ga", 0.8334, 0.0001, 0.5506], ["Ga", 0.6662, 0.1655, 0.5501], ["Ga", 0.8342, 0.5003, 0.5504], ["Ga", 0.0008, 0.8349, 0.5508], ["Ga", 0.001, 0.3341, 0.5507], ["N", 0.0, 0.5, 0.5367], ["N", 0.1667, 0.8333, 0.5367], ["N", 0.0, 0.0, 0.5367], ["N", 0.1667, 0.3333, 0.5367], ["N", 0.3333, 0.6667, 0.5367], ["N", 0.3333, 0.1667, 0.5367], ["N", 0.5, 0.5, 0.5367], ["N", 0.6667, 0.8333, 0.5367], ["N", 0.5, 0.0, 0.5367], ["N", 0.6667, 0.3333, 0.5367], ["N", 0.8333, 0.6667, 0.5367], ["N", 0.8333, 0.1667, 0.5367], ["Ga", 0.0, 0.5, 0.4944], ["Ga", 0.1667, 0.8333, 0.4944], ["Ga", 0.0, 0.0, 0.4944], ["Ga", 0.1667, 0.3333, 0.4944], ["Ga", 0.3333, 0.6667, 0.4944], ["Ga", 0.3333, 0.1667, 0.4944], ["Ga", 0.5, 0.5, 0.4944], ["Ga", 0.6667, 0.8333, 0.4944], ["Ga", 0.5, 0.0, 0.4944], ["Ga", 0.6667, 0.3333, 0.4944], ["Ga", 0.8333, 0.6667, 0.4944], ["Ga", 0.8333, 0.1667, 0.4944], ["N", 0.1667, 0.6667, 0.4805], ["N", 0.3333, 1.0, 0.4805], ["N", 0.1667, 0.1667, 0.4805], ["N", 0.3333, 0.5, 0.4805], ["N", 0.5, 0.8333, 0.4805], ["N", 0.5, 0.3333, 0.4805], ["N", 0.6667, 0.6667, 0.4805], ["N", 0.8333, 1.0, 0.4805], ["N", 0.6667, 0.1667, 0.4805], ["N", 0.8333, 0.5, 0.4805], ["N", 0.0, 0.8333, 0.4805], ["N", 1.0, 0.3333, 0.4805], ["Ga", 0.1667, 0.6667, 0.4382], ["Ga", 0.3333, 1.0, 0.4382], ["Ga", 0.1667, 0.1667, 0.4382], ["Ga", 0.3333, 0.5, 0.4382], ["Ga", 0.5, 0.8333, 0.4382], ["Ga", 0.5, 0.3333, 0.4382], ["Ga", 0.6667, 0.6667, 0.4382], ["Ga", 0.8333, 1.0, 0.4382], ["Ga", 0.6667, 0.1667, 0.4382], ["Ga", 0.8333, 0.5, 0.4382], ["Ga", 0.0, 0.8333, 0.4382], ["Ga", 1.0, 0.3333, 0.4382], ["N", 0.0, 0.5, 0.4244], ["N", 0.1667, 0.8333, 0.4244], ["N", 0.0, 0.0, 0.4244], ["N", 0.1667, 0.3333, 0.4244], ["N", 0.3333, 0.6667, 0.4244], ["N", 0.3333, 0.1667, 0.4244], ["N", 0.5, 0.5, 0.4244], ["N", 0.6667, 0.8333, 0.4244], ["N", 0.5, 0.0, 0.4244], ["N", 0.6667, 0.3333, 0.4244], ["N", 0.8333, 0.6667, 0.4244], ["N", 0.8333, 0.1667, 0.4244], ["Ga", 0.0, 0.5, 0.382], ["Ga", 0.1667, 0.8333, 0.382], ["Ga", 0.0, 0.0, 0.382], ["Ga", 0.1667, 0.3333, 0.382], ["Ga", 0.3333, 0.6667, 0.382], ["Ga", 0.3333, 0.1667, 0.382], ["Ga", 0.5, 0.5, 0.382], ["Ga", 0.6667, 0.8333, 0.382], ["Ga", 0.5, 0.0, 0.382], ["Ga", 0.6667, 0.3333, 0.382], ["Ga", 0.8333, 0.6667, 0.382], ["Ga", 0.8333, 0.1667, 0.382], ["N", 0.1667, 0.6667, 0.3682], ["N", 0.3333, 1.0, 0.3682], ["N", 0.1667, 0.1667, 0.3682], ["N", 0.3333, 0.5, 0.3682], ["N", 0.5, 0.8333, 0.3682], ["N", 0.5, 0.3333, 0.3682], ["N", 0.6667, 0.6667, 0.3682], ["N", 0.8333, 1.0, 0.3682], ["N", 0.6667, 0.1667, 0.3682], ["N", 0.8333, 0.5, 0.3682], ["N", 0.0, 0.8333, 0.3682], ["N", 1.0, 0.3333, 0.3682], ["H", 0.3333, 1.0, 0.3461], ["H", 0.1667, 0.1667, 0.3461], ["H", 0.3333, 0.5, 0.3461], ["H", 0.5, 0.8333, 0.3461], ["H", 0.6667, 0.6667, 0.3461], ["H", 0.6667, 0.1667, 0.3461], ["H", 0.8333, 0.5, 0.3461], ["H", 0.0, 0.8333, 0.3461], ["H", 1.0, 0.3333, 0.3461], ["Ga", 0.0053, 0.4995, 0.0001], ["Ga", 0.1624, 0.8289, 0.9981], ["Ga", 0.9946, 0.9976, 0.0038], ["Ga", 0.1701, 0.3356, 0.9989], ["Ga", 0.3316, 0.6646, 0.0026], ["Ga", 0.326, 0.1603, 0.9989], ["Ga", 0.4986, 0.4987, 0.9992], ["Ga", 0.6659, 0.8314, 1.0], ["Ga", 0.4954, 0.0052, 0.9982], ["Ga", 0.664, 0.3303, 0.9972], ["Ga", 0.8327, 0.6668, 0.0022], ["Ga", 0.8326, 0.1652, 0.9996], ["N", 0.1652, 0.6657, 0.0152], ["N", 0.3286, 0.9968, 0.0132], ["N", 0.1647, 0.1662, 0.0144], ["N", 0.3348, 0.4986, 0.0142], ["N", 0.4997, 0.8385, 0.0127], ["N", 0.497, 0.3293, 0.0118], ["N", 0.6636, 0.6634, 0.0146], ["N", 0.8284, 0.9987, 0.0152], ["N", 0.6648, 0.1663, 0.0127], ["N", 0.8327, 0.4962, 0.0121], ["N", 0.9995, 0.8327, 0.0147], ["N", 0.0011, 0.3309, 0.0134], ["Ga", 0.1661, 0.6669, 0.0565], ["Ga", 0.3326, 0.9993, 0.0555], ["Ga", 0.1673, 0.1675, 0.0562], ["Ga", 0.3335, 0.4992, 0.0562], ["Ga", 0.5005, 0.8352, 0.0556], ["Ga", 0.4997, 0.3327, 0.055], ["Ga", 0.6658, 0.6662, 0.0564], ["Ga", 0.8322, 0.0001, 0.0567], ["Ga", 0.6661, 0.1664, 0.0554], ["Ga", 0.8331, 0.4986, 0.0554], ["Ga", 0.0008, 0.8332, 0.0566], ["Ga", 0.0006, 0.3328, 0.0557], ["N", 0.0, 0.5, 0.07], ["N", 0.1667, 0.8333, 0.07], ["N", 0.0, 0.0, 0.07], ["N", 0.1667, 0.3333, 0.07], ["N", 0.3333, 0.6667, 0.07], ["N", 0.3333, 0.1667, 0.07], ["N", 0.5, 0.5, 0.07], ["N", 0.6667, 0.8333, 0.07], ["N", 0.5, 0.0, 0.07], ["N", 0.6667, 0.3333, 0.07], ["N", 0.8333, 0.6667, 0.07], ["N", 0.8333, 0.1667, 0.07], ["Ga", 0.0, 0.5, 0.1123], ["Ga", 0.1667, 0.8333, 0.1123], ["Ga", 0.0, 0.0, 0.1123], ["Ga", 0.1667, 0.3333, 0.1123], ["Ga", 0.3333, 0.6667, 0.1123], ["Ga", 0.3333, 0.1667, 0.1123], ["Ga", 0.5, 0.5, 0.1123], ["Ga", 0.6667, 0.8333, 0.1123], ["Ga", 0.5, 0.0, 0.1123], ["Ga", 0.6667, 0.3333, 0.1123], ["Ga", 0.8333, 0.6667, 0.1123], ["Ga", 0.8333, 0.1667, 0.1123], ["N", 0.1667, 0.6667, 0.1262], ["N", 0.3333, 1.0, 0.1262], ["N", 0.1667, 0.1667, 0.1262], ["N", 0.3333, 0.5, 0.1262], ["N", 0.5, 0.8333, 0.1262], ["N", 0.5, 0.3333, 0.1262], ["N", 0.6667, 0.6667, 0.1262], ["N", 0.8333, 1.0, 0.1262], ["N", 0.6667, 0.1667, 0.1262], ["N", 0.8333, 0.5, 0.1262], ["N", 0.0, 0.8333, 0.1262], ["N", 1.0, 0.3333, 0.1262], ["Ga", 0.1667, 0.6667, 0.1685], ["Ga", 0.3333, 1.0, 0.1685], ["Ga", 0.1667, 0.1667, 0.1685], ["Ga", 0.3333, 0.5, 0.1685], ["Ga", 0.5, 0.8333, 0.1685], ["Ga", 0.5, 0.3333, 0.1685], ["Ga", 0.6667, 0.6667, 0.1685], ["Ga", 0.8333, 1.0, 0.1685], ["Ga", 0.6667, 0.1667, 0.1685], ["Ga", 0.8333, 0.5, 0.1685], ["Ga", 0.0, 0.8333, 0.1685], ["Ga", 1.0, 0.3333, 0.1685], ["N", 0.0, 0.5, 0.1823], ["N", 0.1667, 0.8333, 0.1823], ["N", 0.0, 0.0, 0.1823], ["N", 0.1667, 0.3333, 0.1823], ["N", 0.3333, 0.6667, 0.1823], ["N", 0.3333, 0.1667, 0.1823], ["N", 0.5, 0.5, 0.1823], ["N", 0.6667, 0.8333, 0.1823], ["N", 0.5, 0.0, 0.1823], ["N", 0.6667, 0.3333, 0.1823], ["N", 0.8333, 0.6667, 0.1823], ["N", 0.8333, 0.1667, 0.1823], ["Ga", 0.0, 0.5, 0.2246], ["Ga", 0.1667, 0.8333, 0.2246], ["Ga", 0.0, 0.0, 0.2246], ["Ga", 0.1667, 0.3333, 0.2246], ["Ga", 0.3333, 0.6667, 0.2246], ["Ga", 0.3333, 0.1667, 0.2246], ["Ga", 0.5, 0.5, 0.2246], ["Ga", 0.6667, 0.8333, 0.2246], ["Ga", 0.5, 0.0, 0.2246], ["Ga", 0.6667, 0.3333, 0.2246], ["Ga", 0.8333, 0.6667, 0.2246], ["Ga", 0.8333, 0.1667, 0.2246], ["N", 0.1667, 0.6667, 0.2385], ["N", 0.3333, 1.0, 0.2385], ["N", 0.1667, 0.1667, 0.2385], ["N", 0.3333, 0.5, 0.2385], ["N", 0.5, 0.8333, 0.2385], ["N", 0.5, 0.3333, 0.2385], ["N", 0.6667, 0.6667, 0.2385], ["N", 0.8333, 1.0, 0.2385], ["N", 0.6667, 0.1667, 0.2385], ["N", 0.8333, 0.5, 0.2385], ["N", 0.0, 0.8333, 0.2385], ["N", 1.0, 0.3333, 0.2385], ["H", 0.3333, 1.0, 0.2605], ["H", 0.1667, 0.1667, 0.2605], ["H", 0.3333, 0.5, 0.2605], ["H", 0.5, 0.8333, 0.2605], ["H", 0.6667, 0.6667, 0.2605], ["H", 0.6667, 0.1667, 0.2605], ["H", 0.8333, 0.5, 0.2605], ["H", 0.0, 0.8333, 0.2605], ["H", 1.0, 0.3333, 0.2605], ["O", 0.2272, 0.0549, 0.7499], ["Y", 0.4027, 0.1556, 0.8531], ["O", 0.5459, 0.6906, 0.8467], ["N", 0.3144, 0.5027, 0.8065], ["Al", 0.673, 0.6686, 0.9463], ["O", 0.2023, 0.2143, 0.7947], ["O", 0.7576, 0.4012, 0.7773], ["O", 0.9006, 0.5304, 0.693], ["O", 0.1972, 0.3328, 0.6457], ["O", 0.5503, 0.1357, 0.7474], ["O", 0.2311, 0.7381, 0.8172], ["Al", 0.736, 0.2497, 0.875], ["O", 0.1988, 0.3218, 0.9597], ["Y", 0.8639, 0.3587, 0.9316], ["Al", 0.3447, 0.4701, 0.7676], ["O", 0.2723, 0.7404, 0.914], ["Y", 0.242, 0.6604, 0.7355], ["Al", 0.6308, 0.1501, 0.6668], ["O", 0.2897, 0.1381, 0.9591], ["O", 0.3666, 0.8536, 0.7643], ["O", 0.4751, 0.3635, 0.8292], ["Al", 0.9365, 0.5357, 0.779], ["Al", 0.8418, 0.0479, 0.6673], ["Y", 0.2887, 0.9585, 0.6771], ["O", 0.3239, 0.6603, 0.9633], ["O", 0.658, 0.1309, 0.9095], ["Y", 0.0334, 0.9679, 0.7225], ["N", 0.5627, 0.8278, 0.8971], ["Y", 0.0578, 0.7995, 0.8421], ["O", 0.6476, 0.2969, 0.6443], ["O", 0.1605, 0.5206, 0.8546], ["O", 0.1526, 0.808, 0.6456], ["O", 0.3229, 0.0336, 0.8084], ["N", 0.1402, 0.7937, 0.9585], ["Y", 0.4888, 0.8358, 0.9395], ["Al", 0.1781, 0.6564, 0.9465], ["O", 0.6637, 0.3114, 0.9568], ["O", 0.8269, 0.6825, 0.9621], ["O", 0.6821, 0.8823, 0.6493], ["Y", 0.3406, 0.5059, 0.6751], ["O", 0.8258, 0.934, 0.6997], ["Al", 0.4993, 0.3022, 0.6586], ["O", 0.852, 0.2562, 0.7386], ["N", 0.6776, 0.8309, 0.9591], ["O", 0.9048, 0.7812, 0.7489], ["O", 0.0312, 0.4682, 0.7963], ["Y", 0.3797, 0.3609, 0.9248], ["O", 0.5205, 0.936, 0.8157], ["O", 0.7303, 0.08, 0.8586], ["O", 0.8198, 0.1802, 0.6451], ["Al", 0.1404, 0.1488, 0.95], ["O", 0.0104, 0.2015, 0.6882], ["O", 0.1553, 0.4774, 0.7009], ["Y", 0.0002, 0.2542, 0.7837], ["Al", 0.0055, 0.0019, 0.8977], ["O", 0.7648, 0.1614, 0.7926], ["Al", 0.4987, 0.9567, 0.7376], ["N", 0.3983, 0.86, 0.7039], ["Y", 0.0953, 0.3181, 0.8726], ["O", 0.4349, 0.6473, 0.7551], ["O", 0.9084, 0.6481, 0.8026], ["O", 0.0365, 0.4963, 0.9603], ["O", 0.521, 0.5157, 0.9588], ["Y", 0.7186, 0.7111, 0.6722], ["O", 0.3108, 0.4592, 0.8957], ["N", 0.8474, 0.9979, 0.9076], ["O", 0.9844, 0.0147, 0.9634], ["Al", 0.7906, 0.5527, 0.8947], ["O", 0.0185, 0.6136, 0.7464], ["O", 0.7089, 0.3734, 0.8962], ["Y", 0.9436, 0.371, 0.6811], ["Al", 0.9752, 0.7364, 0.9401], ["Y", 0.5212, 0.7352, 0.8037], ["Al", 0.3126, 0.3433, 0.8207], ["Al", 0.3577, 0.8975, 0.8006], ["O", 0.9898, 0.0443, 0.6463], ["O", 0.477, 0.0201, 0.956], ["O", 0.9311, 0.5904, 0.9181], ["O", 0.5287, 0.699, 0.6922], ["O", 0.3764, 0.6897, 0.6471], ["O", 0.6583, 0.9489, 0.7422], ["Y", 0.7227, 0.7776, 0.8739], ["Al", 0.1829, 0.5559, 0.8177], ["O", 0.5196, 0.4734, 0.6506], ["O", 0.1776, 0.405, 0.7521], ["O", 0.6903, 0.6264, 0.9099], ["O", 0.9125, 0.3166, 0.8891], ["O", 0.9974, 0.2008, 0.8302], ["Y", 0.6538, 0.7392, 0.7381], ["Al", 0.8139, 0.0846, 0.7247], ["O", 0.0259, 0.8709, 0.9144], ["O", 0.7368, 0.6272, 0.7114], ["O", 0.4288, 0.1774, 0.9088], ["O", 0.8255, 0.6307, 0.8599], ["Al", 0.8292, 0.9991, 0.9466], ["O", 0.1849, 0.0704, 0.6893], ["Al", 0.6671, 0.1033, 0.8249], ["O", 0.8598, 0.6752, 0.6456], ["Al", 0.056, 0.0801, 0.832], ["O", 0.0438, 0.7872, 0.6972], ["O", 0.1496, 0.1588, 0.9117], ["O", 0.5016, 0.9913, 0.6492], ["Al", 0.9119, 0.651, 0.721], ["O", 0.3351, 0.1753, 0.6444], ["O", 0.8324, 0.1542, 0.9596], ["Al", 0.5551, 0.1752, 0.9326], ["Al", 0.6992, 0.0082, 0.8931], ["Y", 0.3658, 0.6611, 0.8768], ["O", 0.5062, 0.1981, 0.6879], ["Y", 0.6914, 0.4479, 0.8217], ["Al", 0.1254, 0.3061, 0.7196], ["O", 0.7296, 0.1085, 0.6916], ["O", 0.9751, 0.9507, 0.8609], ["O", 0.7115, 0.7496, 0.7873], ["O", 0.0122, 0.5234, 0.6457], ["Al", 0.7193, 0.2358, 0.763], ["Al", 0.9974, 0.6654, 0.6648], ["Al", 0.8883, 0.7872, 0.7868], ["Y", 0.4117, 0.2335, 0.7316], ["N", 0.0321, 0.9382, 0.8057], ["Al", 0.1465, 0.1778, 0.6672], ["O", 0.2833, 0.3219, 0.7033], ["Al", 0.4923, 0.8256, 0.6725], ["Al", 0.2005, 0.0563, 0.787], ["N", 0.6393, 0.2425, 0.8414], ["Y", 0.256, 0.9477, 0.917], ["O", 0.9919, 0.1331, 0.741], ["O", 0.2399, 0.9422, 0.8695], ["O", 0.2224, 0.2121, 0.85], ["O", 0.4495, 0.3996, 0.7588]]}, "definitions": "The barrier for holes is the channel's valence edge less the insulator's, and that for electrons is the insulator's conduction edge less the channel's. By our own rule, the glass's valence edge passes over one filled level for every 20 anions, which in oxides usually puts it 0.2 to 0.7 eV under the highest, and with nitrogen can put it further. Its conduction edge passes over up to as many empty levels that are spread over fewer than ten atoms.", "run_times": ["r²SCAN and HSE06 on the channel's crystal (4 atoms): 11 s on 16 vCPUs (Intel Xeon).", "melt, quench and vibrations of the glass with PET-MAD, 6 runs (114 atoms): 3,074 to 3,183 s each on 4 vCPUs (AMD EPYC).", "r²SCAN relaxation of the glass in the DFT code, 6 runs (114 atoms): 112 to 227 s each on 16 vCPUs (AMD EPYC).", "levels of the glass in the DFT code, once with HSE06 and twice with dielectric-dependent PBE0, 6 runs (114 atoms): 201 to 405 s each on 16 vCPUs (AMD EPYC, Intel Xeon).", "melt and quench of the insulator on the channel with PET-MAD, 10 runs (298 atoms): 1,437 to 3,565 s each on 16 vCPUs (AMD EPYC).", "r²SCAN relaxation of the stack in the DFT code, 10 runs (388 atoms): 409 to 1,476 s each on 16 vCPUs (AMD EPYC, Intel Xeon)."]}